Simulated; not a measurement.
{"formula": "LiBaCoF6", "space_group": "P2_1/c", "property": "refractive index and optical absorption", "method": {"name": "r²SCAN+U by independent particles, moved to HSE06's gap, without excitons, local fields, phonons or spin–orbit coupling", "program": "dft", "known_error": "We have no test on magnets, and in our tests on 54 other crystals with direct gaps over 1.2 eV, it missed the refractive index measured below the gap by 3% on average."}, "notes": ["In a magnet one shift for all transitions is crude, and those within an ion's own shell, which colour many such crystals, are missing.", "The onsets share the error of HSE06's gap. In our tests on 44 magnetic insulators of 3d metals, HSE06 missed the measured gap, mostly an edge of absorption, by 0.7 eV on average, and was usually too wide.", "Coordinates of k are in the reciprocal axes of the conventional cell.", "The remaining notes are on the crystal's structure and ground state.", "In our tests on five chlorides and bromides, the gap in r²SCAN with a U was up to 1.5 eV too narrow. We have tested no fluoride, whose gap may be several eV too narrow.", "r²SCAN+U can choose the wrong magnetic order, or give one to a crystal that really has none."], "values": {"refractive_index_at_long_wavelengths": 1.55, "electronic_permittivity": 2.41, "refractive_index_at_589_nm": 1.57, "refractive_index_at_589_nm_by_polarisation": {"along b": 1.54, "at 12° from a": 1.55, "at 13° from c": 1.63}, "birefringence_at_long_wavelengths": 0.075, "birefringence_at_589_nm": 0.085, "abbe_number": 41, "onset_of_direct_absorption_at_1_per_μm_eV": 4.42, "onset_above_band_gap_eV": 0.03, "onset_of_direct_absorption_at_10_per_μm_eV": 5.12, "direct_absorption_at_589_nm_per_μm": 0, "efficiency_of_an_ideal_solar_cell_0.5_μm_thick_by_direct_absorption_percent": 0.0}, "structure": {"cell": {"a": 5.543, "b": 10.188, "c": 8.36, "beta": 91.28}, "sites": [["Li", "4e", 0.2324, 0.0772, 0.1944], ["Ba", "4e", 0.3126, 0.6996, -0.005], ["Co", "4e", 0.2242, 0.08, 0.768], ["F", "4e", 0.1037, 0.6309, 0.6863], ["F", "4e", 0.1075, 0.6007, 0.2852], ["F", "4e", 0.1423, 0.0999, 0.5519], ["F", "4e", 0.3234, 0.0909, 0.979], ["F", "4e", 0.3785, 0.2457, 0.2494], ["F", "4e", 0.4819, 0.5023, 0.8156]], "relaxed_in": "r²SCAN+U (U = 2.3 eV on Co)", "starting_structure": "a measured one from the Crystallography Open Database"}, "ground_state": {"method": "r²SCAN+U", "program": "dft", "energy_above_hull_meV_per_atom": 2, "magnetic_order": "antiferromagnetic"}, "notes_on_the_results": {"notes": ["Every transition is moved up by 1.60 eV, which makes the least direct gap 4.40 eV, as in HSE06. That is also its band gap, to within 0.02 eV.", "The transition across r²SCAN+U's least direct gap, at the zone-boundary point k = (0.5, 0, 0), is forbidden or nearly so: its Kane energy 2|p|²/m is under 0.01 eV. No transition at that point up to 3.0 eV higher has a mean Kane energy of 1 eV.", "The polarisations' onsets lie close together: their spread, from where one reaches 1 per μm to where all do, is 0.03 eV.", "Up to 11 eV, the mean ε₂, smoothed by 0.1 eV, has peaks of 1.3 at 5.7 eV, 1.1 at 6.4 eV, 1.9 at 7.8 eV and 0.55 at 9.2 eV."]}, "run_times": {"this_property": ["HSE06 single point with band energies (36 atoms, 20 k-points, bands at 6 k-points, spin-polarised): 4.7 min on 16 vCPUs (Intel Xeon).", "r²SCAN+U single point with independent-particle optics (36 atoms, 84 k-points, 287 bands, k·p interpolation between the k-points, spin-polarised): 2.8 min on 16 vCPUs (AMD EPYC).", "r²SCAN+U single point with independent-particle optics (36 atoms, 84 k-points, 1 k-point for the optics, 95 empty bands, spin-polarised): 2.5 min on 16 vCPUs (AMD EPYC).", "Together these used 2.7 vCPU-hours."]}}